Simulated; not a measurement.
{"material": "amorphous Hf₀.₈Si₀.₂O₂ on Si", "family": "amorphous insulators on silicon, germanium and other cubic channels", "design": {"channel": "Si", "host": "Hf", "guest": "Si", "share": 0.2, "nitrogen": 0}, "what": "band alignment of amorphous Hf₀.₈Si₀.₂O₂ and Si(001), as the mean of 10 stacks", "method": "A stack is periodic, with two abrupt interfaces on Si(001), and has no native oxide, interlayer, hydrogen or fixed charge. The insulator has just enough extra anions to take the electrons of the faces' cut bonds. The insulator was melted and quenched between the faces by the learned potential PET-MAD, with every mass set to 25 u, under restraints that keep the channel whole, its back bonds free of anions, the anions apart and the film unpolarised. Then r²SCAN relaxed it for up to about eight steps at one k-point, with the channel's inner planes held, and lined up the two sides by the potentials at their atoms. The insulator's edges are medians over 6 cells of the glass alone, which PET-MAD quenched and r²SCAN relaxed. They are from PBE0 with 1/ε∞ of exact exchange, in one snapshot of PET-MAD's zero-point and 300 K vibrations. The channel's edges are HSE06's at r²SCAN's lattice, with the valence edge raised as spin–orbit coupling raises r²SCAN's. The code is our DFT code, but for the channel's lattice and spin–orbit shift and the glass's ε∞, which are VASP's. The optical permittivity is from r²SCAN in VASP.", "check_against_measurements": {"summary": "This method failed its check, against internal photoemission from one group on 12 channels and photoemission from seven groups on silicon. Between channels, a change in the insulator's conduction edge over the channel's valence edge was 0.68 eV off (root mean square), where 0.5 was allowed and predicting no change gives 0.70. A change of insulator was 0.69 eV off for electrons, against 0.64, and 0.87 for holes, against 0.92. Without silica, both were about twice as far off as predicting no change. Against internal photoemission, the conduction edges of insulators other than silica lay 0.5 eV too low on silicon, on average, and 0.5 eV too high on germanium. Barriers for holes were 0.7 eV too high on average, and Al₂O₃'s and HfO₂'s on silicon 0.9 to 2.3 eV too high. Nine of the alloy channels weren't compared, SiGe among them. The channel's gap, which the barrier for electrons subtracts, is unchecked, as are the density, the permittivity and the bonds.", "properties": {}}, "caveats": ["The potential feels no long-range field, and it sets where the ions near the interface end up, and so the interface's dipole. Melting eight pairs again in r²SCAN moved their mean barriers by up to 0.7 eV, and the standard errors leave that out.", "A stack has a gap if r²SCAN gives it over 0.3 eV at its one k-point. The others are averaged in, and the mean is unsound if they are the majority.", "By our own rule, a cell is partly crystallised if its cations' strongest Bragg peak is over half a perfect crystal's. Glassy ones have 0.15 to 0.4 of it, and some lie between.", "The hybrid's gaps of these glasses can miss those of real films by about 2 eV either way. Silica's is 9.9 eV against a measured 8.9 (Afanas'ev and Stesmans, 2000)."], "against_photoemission": "This very pair wasn't compared. In the check's Hf₀.₇Si₀.₃O₂ on Si, the insulator's conduction edge over the channel's valence edge is 0.37 eV below the median of 2 series of measurements (whose values span 0.5 eV), and the barrier for holes is 1.20 eV above the median of 2 series of measurements (whose values span 0.6 eV). In the check's Hf₀.₉Si₀.₁O₂ on Si, the insulator's conduction edge over the channel's valence edge is 0.25 eV below one group's measured value, and the barrier for holes is 0.63 eV above one group's measured value. This design may miss by another amount.", "percent_of_stacks_with_a_gap": 90.0, "channel_gap_ev": 1.117, "values": {"electron_barrier_ev": 1.78, "hole_barrier_ev": 3.702, "insulator_gap_ev": 6.599, "density_g_cm3": 7.285, "optical_permittivity": 3.51}, "standard_errors_of_sampling": {"electron_barrier_ev": 0.193, "hole_barrier_ev": 0.192, "insulator_gap_ev": 0.103, "density_g_cm3": 0.145, "optical_permittivity": 0.075}, "standard_deviation_between_stacks_ev": 0.565, "with_the_glass_edges_from": {"r2scan": {"electron_barrier_ev": 1.004, "hole_barrier_ev": 2.546}, "hse06": {"electron_barrier_ev": 1.402, "hole_barrier_ev": 3.264}, "dielectric_dependent_pbe0_at_rest": {"electron_barrier_ev": 1.873, "hole_barrier_ev": 3.928}}, "partly_crystallised_but_counted_with_the_rest": {"stacks": "0 of 10", "cells_of_the_glass": "0 of 6"}, "definitions": "The barrier for holes is the channel's valence edge less the insulator's, and that for electrons is the insulator's conduction edge less the channel's. By our own rule, the glass's valence edge passes over one filled level for every 20 anions, which in oxides usually puts it 0.2 to 0.7 eV under the highest, and with nitrogen can put it further. Its conduction edge passes over up to as many empty levels that are spread over fewer than ten atoms.", "run_times": ["r²SCAN and HSE06 on the channel's crystal in our DFT code (8 atoms): 26 s on 16 vCPUs (Intel Xeon).", "melt, quench and vibrations of the glass with PET-MAD, 6 runs (105 atoms): 2,193 to 2,435 s each on 4 vCPUs (AMD EPYC).", "r²SCAN relaxation of the glass in our DFT code, 6 runs (105 atoms): 224 to 977 s each on 16 vCPUs (AMD EPYC, Intel Xeon).", "levels of the glass in our DFT code, once with HSE06 and twice with dielectric-dependent PBE0, 6 runs (105 atoms): 405 to 776 s each on 16 vCPUs (AMD EPYC, Intel Xeon).", "melt and quench of the insulator on the channel with PET-MAD, 10 runs (224 atoms): 800 to 1,470 s each on 16 vCPUs (AMD EPYC, Intel Xeon).", "r²SCAN relaxation of the stack in our DFT code, 10 runs (224 atoms): 174 to 347 s each on 16 vCPUs (AMD EPYC, Intel Xeon)."]}